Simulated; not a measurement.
{"formula": "Sr3Ga2N4", "space_group": "C2/c", "property": "lattice thermal conductivity", "of": {"temperature_K": 300}, "method": {"name": "the phonons' Boltzmann equation with three-phonon, four-phonon and isotope scattering, and wave-like tunnelling between branches, on forces from r²SCAN", "program": "The DFT code, phono3py 4.13 and FourPhonon 1.3, with our own scripts for the force constants", "known_error": "In our test of r²SCAN near 300 K on 44 crystals that are bonded in three dimensions, it lay typically 13% above single crystals' measured values and 50% above polycrystals', and one in ten was off by a factor of 2."}, "notes": ["The crystal is taken as perfectly ordered, and any mixing of its elements on one kind of site, as in a solid solution, would usually lower the conductivity, and greatly if their masses differ widely.", "The conductivity is a mean over directions, for the perfect lattice as it is at 0 K, whether or not that survives to this temperature.", "The force constants were fitted to the forces in 78 randomly displaced supercells, with Born charges found by perturbation theory with r²SCAN.", "The strongest bonds set the cubic forces' share, which says little of a loosely held atom.", "The carriers' medians are weighted by the heat that each mode carries, and that of the free path needn't be the product of the other two. These medians follow whichever modes still carry the heat, so more scattering can raise them.", "Branches are counted from the lowest at each wavevector.", "The phonons' mesh has 350 wavevectors, and a listed mode's share of the heat is that of all its equivalent wavevectors together. The modes nearest Γ also stand for the longer waves that the mesh misses, so their shares, and those of the lowest frequencies, depend on the mesh.", "Tunnelling between branches is in the conductivity, and is left out of the shares of the heat and of the medians.", "An element's sites are numbered in the order in which the structure lists them.", "Wavevectors q are in the reciprocal axes of the conventional cell.", "The remaining notes are on the crystal's structure and ground state.", "The gap in r²SCAN is typically 20 to 30% too narrow, by our tests."], "values": {"conductivity_W_per_m_K": 4.1, "conductivity_by_axis_W_per_m_K": {"a": 4.1, "b": 3.9, "c": 4.3}, "principal_conductivities_W_per_m_K": [3.9, 3.9, 4.6], "isotopically_pure_conductivity_W_per_m_K": 4.1, "conductivity_in_100_nm_grains_W_per_m_K": 2.7, "conductivity_by_axis_within_one_100_nm_grain_W_per_m_K": {"a": 2.8, "b": 2.7, "c": 2.8}, "frequency_below_which_heat_is_carried_in_100_nm_grains_cm-1": {"50%": 66, "90%": 189}, "percent_of_heat_by_the_lowest_three_branches_in_100_nm_grains": 56, "lattice_thermal_diffusivity_mm2_per_s": 1.9, "isochoric_heat_capacity_MJ_per_m3_K": 2.21, "heat_carriers": {"median_free_path_nm": 42, "median_speed_km_per_s": 3.0, "median_lifetime_ps": 14, "percent_of_heat_capacity_that_carries_half_the_heat": 0.47}, "frequency_below_which_heat_is_carried_cm-1": {"50%": 54, "90%": 147}, "percent_of_heat_by_frequency_cm-1": {"0 to 25": 8, "25 to 50": 37, "50 to 75": 25, "75 to 100": 10, "100 to 125": 6, "125 to 150": 4, "150 to 175": 2, "175 to 200": 1, "200 to 225": 1, "over 225": 5}, "percent_of_heat_by_branch": {"1": 19, "2": 30, "3": 21, "4": 2, "5": 2, "6": 3, "7 to 54": 22}, "modes_that_carry_the_most_heat": [{"branch": 2, "at": "q = (1/5, 0, 0)", "equivalent_wavevectors": 2, "frequency_cm-1": 19, "speed_km_per_s": 3.8, "lifetime_ps": 110, "percent_of_heat": 4.8}, {"branch": 3, "at": "q = (0, 0, 1/7)", "equivalent_wavevectors": 2, "frequency_cm-1": 44, "speed_km_per_s": 4.9, "lifetime_ps": 30, "percent_of_heat": 3.4}, {"branch": 1, "at": "q = (0, 0, 1/7)", "equivalent_wavevectors": 2, "frequency_cm-1": 26, "speed_km_per_s": 3.8, "lifetime_ps": 49, "percent_of_heat": 3.4}, {"branch": 3, "at": "q = (1/5, 1/5, 0)", "equivalent_wavevectors": 4, "frequency_cm-1": 55, "speed_km_per_s": 5.4, "lifetime_ps": 15, "percent_of_heat": 3.0}, {"branch": 3, "at": "q = (0, 1/5, 1/7)", "equivalent_wavevectors": 4, "frequency_cm-1": 64, "speed_km_per_s": 5.2, "lifetime_ps": 15, "percent_of_heat": 3.0}, {"branch": 2, "at": "q = (0, 1/5, 0)", "equivalent_wavevectors": 2, "frequency_cm-1": 29, "speed_km_per_s": 3.7, "lifetime_ps": 48, "percent_of_heat": 2.9}, {"branch": 3, "at": "q = (0, 1/5, 0)", "equivalent_wavevectors": 2, "frequency_cm-1": 44, "speed_km_per_s": 5.5, "lifetime_ps": 20, "percent_of_heat": 2.6}, {"branch": 2, "at": "q = (0, 0, 1/7)", "equivalent_wavevectors": 2, "frequency_cm-1": 28, "speed_km_per_s": 3.4, "lifetime_ps": 47, "percent_of_heat": 2.6}], "heat_capacity_weighted_anharmonic_linewidth_percent_of_frequency": 2.0, "cubic_forces_at_classical_thermal_displacements_percent_of_harmonic": 17, "four_phonon_percent_of_heat_carrying_phonons_scattering": 5, "tunnelling_percent_of_conductivity": 8}, "structure": {"cell": {"a": 11.239, "b": 8.712, "c": 5.76, "beta": 92.54}, "sites": [["Sr", "4e", 0, 0.1023, 0.25], ["Sr", "8f", 0.121, 0.3637, 0.5571], ["Ga", "8f", 0.2055, 0.1184, 0.9175], ["N", "8f", 0.1245, 0.3171, 0.0195], ["N", "8f", 0.1652, 0.073, 0.5866]], "relaxed_in": "r²SCAN", "starting_structure": "a calculated one from the Alexandria database"}, "ground_state": {"method": "r²SCAN", "program": "dft", "energy_above_hull_meV_per_atom": 12, "magnetic_order": "none"}, "notes_on_the_results": {"notes": ["The direction of the lowest principal value lies along b.", "The conductivity would be 5% higher without four-phonon scattering, and unchanged in the relaxation-time approximation.", "Our own correction for the longest sound waves, which phono3py's mesh samples poorly, gives 16% of the conductivity.", "The grains' walls are taken to scatter every phonon. The conductivity in grains includes 0.35 W/(m K) of tunnelling, which was calculated again with the walls' scattering added to the modes' widths. The values by axis within one grain include tunnelling.", "Tunnelling isn't calculated again for the mean values without four-phonon scattering and with one isotope of each element, but is held at 0.35 W/(m K).", "By the fitted force constants, the lowest optical mode at Γ is 84 cm⁻¹, with 93% of its kinetic energy on Sr (77% on Sr2 and 16% on Sr1); and the lowest mode of the waves that double the cell, at q = (1/2, 1/2, 0), is 56 cm⁻¹, with 64% of its kinetic energy on Sr (37% on Sr1 and 27% on Sr2) and 28% on Ga. A mode can be low because its atoms are heavy, so these shares needn't show which atom is held most loosely.", "A separate calculation of its harmonic spectrum, by frozen waves, found no imaginary mode at its own wavevectors.", "The remaining notes are on the crystal's structure and ground state.", "The crystal lies 12 meV per atom above another structure of this formula, one from the Materials Project in space group Pnna."]}, "run_times": {"this_property": ["Drawing of randomly displaced supercells: 2 s on 4 vCPUs (AMD EPYC).", "r²SCAN single point, 78 runs: from 7 s (54 atoms, 6 k-points) to 26 s (90 atoms, 4 k-points) on 16 vCPUs, summing to 17 min.", "r²SCAN single point, 4 runs (54 atoms, 4 k-points): 12 to 17 s each on 4 vCPUs (AMD EPYC), summing to 59 s.", "r²SCAN DFPT permittivity and Born charges with their ground state (18 atoms, 54 k-points, further k-points of its own for the field's response): 58 s on 16 vCPUs (AMD EPYC).", "phono3py and FourPhonon, phonon Boltzmann transport with three-phonon scattering and randomly sampled four-phonon processes, after a fit of force constants to given forces (18 atoms, 350 three-phonon q-points): 7.5 min on 16 vCPUs (AMD EPYC).", "Together these used 6.9 vCPU-hours."]}}